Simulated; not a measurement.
{"formula": "Ag2Cr3NbS8", "space_group": "P2/m", "property": "electric field gradients and quadrupole couplings", "method": {"name": "r²SCAN", "program": "dft", "known_error": "In our tests on 74 crystals, none a known magnet or with a U, 83 quadrupole couplings lay typically 10% from the measured ones, but small ones can be far off, and in four salts with nearly degenerate d orbitals Fe's Mössbauer splittings were mostly 1.6 to 3 times too large."}, "notes": ["The gradients are for atoms at rest. Vzz is the tensor's principal value of largest size. A coupling is the size of eQVzz/h, for the isotope's tabulated quadrupole moment Q (Stone, IAEA, INDC(NDS)-0833, 2021). A site's number counts its element's sites in the structure's order.", "The gradients are those of the magnetic state, whose order, uneven filling of the orbitals or slight distortion can give a site a gradient or an asymmetry that the structure's symmetry forbids. Where it makes a site's atoms differ, the largest is given. An NQR line leaves out the hyperfine field of that order, which would split it.", "The remaining notes are on the crystal's structure and ground state.", "r²SCAN can choose the wrong magnetic order, or give one to a crystal that really has none."], "caution": "Some of these results are doubtful; see the notes after them.", "structure": {"cell": {"a": 6.003, "b": 6.951, "c": 6.559, "beta": 96.86}, "sites": [["Ag", "1a", 0, 0, 0], ["Ag", "1b", 0, 0.5, 0], ["Cr", "1c", 0, 0, 0.5], ["Cr", "2l", 0.5, 0.2507, 0.5], ["Nb", "1f", 0, 0.5, 0.5], ["S", "2m", 0.3091, 0, 0.3019], ["S", "2n", 0.3152, 0.5, 0.2878], ["S", "4o", 0.1974, 0.2456, 0.7144]], "relaxed_in": "r²SCAN", "starting_structure": "a calculated one from the Materials Project"}, "values": {"sites": {"Ag1": {"Vzz_1e21_V_per_m2": -9.4, "asymmetry": 0.77}, "Ag2": {"Vzz_1e21_V_per_m2": -10.0, "asymmetry": 0.44}, "Cr1": {"Vzz_1e21_V_per_m2": -2.88, "asymmetry": 0.99, "isotope": "53Cr", "quadrupole_coupling_size_MHz": 10.5, "highest_NQR_line_MHz": 6.02}, "Cr2": {"Vzz_1e21_V_per_m2": 1.4, "asymmetry": 0.04, "isotope": "53Cr", "quadrupole_coupling_size_MHz": 5.07, "highest_NQR_line_MHz": 2.53}, "Nb": {"Vzz_1e21_V_per_m2": 0.51, "asymmetry": 0.05, "Vzz_axis": "at 82° to its shortest bond (to S)", "isotope": "93Nb", "quadrupole_coupling_size_MHz": 3.94, "highest_NQR_line_MHz": 0.656}, "S1": {"Vzz_1e21_V_per_m2": 3.65, "asymmetry": 0.99, "isotope": "33S", "quadrupole_coupling_size_MHz": 6.12, "highest_NQR_line_MHz": 3.53}, "S2": {"Vzz_1e21_V_per_m2": -4.32, "asymmetry": 0.75, "isotope": "33S", "quadrupole_coupling_size_MHz": 7.25, "highest_NQR_line_MHz": 3.95}, "S3": {"Vzz_1e21_V_per_m2": -4.32, "asymmetry": 0.35, "isotope": "33S", "quadrupole_coupling_size_MHz": 7.25, "highest_NQR_line_MHz": 3.7}}}, "ground_state": {"method": "r²SCAN", "program": "dft", "energy_above_hull_meV_per_atom": 38, "magnetic_order": "antiferromagnetic"}, "notes_on_the_results": {"notes": ["By Löwdin's projections, Nb's d orbitals hold 3.72 electrons, and dxy + dx²−y² − (dxz + dyz)/2 − dz² is −0.01, with z along the axis of Vzz. These counts move charge from anions to cations, so they compare only between sites with like neighbours, and to about 0.03 electron. A positive imbalance makes Vzz more positive, but uneven p orbitals, which aren't counted, often outweigh it.", "Where the asymmetry is near 1, Vzz's sign and axis say little.", "The remaining notes are on the crystal's structure and ground state.", "Another structure of this formula, one from the Materials Project in space group C2, lies 27 meV per atom below the crystal.", "Without a U, the gap in r²SCAN of a compound with moments on an open d shell can be several times too narrow."]}, "run_times": {"this_property": ["r²SCAN single point with electric field gradients (28 atoms, 80 k-points, spin-polarised): 17 s on 16 vCPUs (AMD EPYC).", "r²SCAN single point (28 atoms, 80 k-points, spin-polarised): 51 s on 16 vCPUs (Intel Xeon).", "Together these used 18 vCPU-minutes."]}}